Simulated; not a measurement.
{"formula": "FeV3O8", "space_group": "Cm", "property": "surface energy and band edges", "of": {"face": "(1 0 0)", "terminations": ["O, with V at 1.74 Å beneath it as cut", "O, with V at 1.69 Å beneath it as cut"]}, "method": {"name": "r²SCAN+U (U = 2.5 eV on Fe and 1 eV on V) on a slab", "program": "dft"}, "notes": ["The cut isn't flat, but goes round some atoms.", "The cut breaks 12.4 V–O (1.99 to 2.28 Å) and 4.1 Fe–O (1.97 Å) bonds per nm², for the two new faces together.", "The slab's two sides differ, so its energy and stress are their means, and any pair of numbers is in the order of the terminations.", "In the slab, the orbitals that have a U started from the crystal's own filling. The free atoms were slightly shaken. The outer ions' other fillings weren't searched, and one may lie lower.", "The slab is bare and stoichiometric. A learned potential (PET-OMat) chose its cut and starting positions, from which r²SCAN+U relaxed it, with its middle held.", "The remaining notes are on the crystal's structure and ground state.", "In our tests on oxides, the gap in r²SCAN with a U missed measured ones by 0.5 eV on average, and was about as often too wide as too narrow.", "r²SCAN+U can choose the wrong magnetic order, or give one to a crystal that really has none."], "caution": "Some of these results are doubtful; see the notes after them.", "values": {"mean_surface_energy_J_per_m2": null, "ionisation_energy_eV": null, "electron_affinity_eV": null}, "structure": {"cell": {"a": 11.943, "b": 3.742, "c": 6.453, "beta": 106.49}, "sites": [["Fe", "2a", 0, 0, 0], ["V", "2a", 0.1088, 0, 0.5807], ["V", "2a", 0.303, 0, 0.0138], ["V", "2a", 0.4109, 0, 0.5895], ["O", "2a", 0.0773, 0, 0.3173], ["O", "2a", 0.1552, 0, 0.9489], ["O", "2a", 0.2607, 0, 0.6668], ["O", "2a", 0.3491, 0, 0.3227], ["O", "2a", 0.4611, 0, 0.9414], ["O", "2a", 0.5773, 0, 0.6117], ["O", "2a", 0.8397, 0, 0.0186], ["O", "2a", 0.9522, 0, 0.6481]], "relaxed_in": "r²SCAN+U (U = 2.5 eV on Fe and 1 eV on V)", "starting_structure": "a calculated one from the Alexandria database", "slab": {"atoms": 48, "thickness_A": 11.5, "surface_cell": {"a": 7.46, "b": 7.46, "gamma": 60.2}}}, "ground_state": {"method": "r²SCAN+U", "program": "dft", "energy_above_hull_meV_per_atom": 25, "magnetic_order": "antiferromagnetic"}, "notes_on_the_results": {"notes": ["Those differ slightly, which adds to the error of any difference between the runs, and can by itself fail a check.", "The slab, or the cell that it's set against, may not have kept the crystal's state of spins and orbitals. More than 3.5 Å below the face, neighbouring atoms move 0.6 Å against each other as the slab relaxes, so it may no longer be a piece of this crystal. So its figures are unreliable, and none is given as a value.", "The remaining notes are on the crystal's structure and ground state.", "Another structure of this formula, one from Alexandria in space group P-1, lies 6 meV per atom below the crystal.", "In its magnetic order, a distortion shifts atoms by up to 0.01 Å, which is averaged out in the structure that is given."], "on_the_method": {"known_error": "None applies, since it gives no value."}}, "run_times": {"this_property": ["The learned potential PET-OMat, first guess at the structure, which DFT may not use (24 atoms): 7 s on 4 vCPUs (AMD EPYC).", "The learned potential PET-OMat, screening and relaxations of candidate slabs, 6 runs: from 9 s (at most 96 atoms) to 7.8 min (at most 96 atoms, 11 faces) on 16 vCPUs, summing to 20 min.", "r²SCAN+U single point, 10 runs (spin-polarised): from 21 s (24 atoms, 96 k-points) to 16 min (120 atoms, 16 k-points, cell with vacuum) on 16 vCPUs, summing to 43 min.", "r²SCAN+U relaxation in a fixed cell, 5 runs (spin-polarised): from 1.7 min (24 atoms, 96 k-points, 6 steps) to 37 min (216 atoms, 4 k-points, cell with vacuum, 16 steps) on 16 vCPUs (Intel Xeon), summing to 57 min.", "r²SCAN+U single point with band energies, 3 runs (spin-polarised): from 9 s (24 atoms, 36 k-points, bands at 1 k-point) to 14 min (216 atoms, 9 k-points, bands at 14 k-points, cell with vacuum) on 16 vCPUs, summing to 14 min.", "r²SCAN+U single point, with its SCF unconverged (120 atoms, 16 k-points, spin-polarised, cell with vacuum): 2.0 h on 32 vCPUs (Intel Xeon).", "r²SCAN+U single point (120 atoms, 16 k-points, spin-polarised, cell with vacuum): 7.1 h on 32 vCPUs (Intel Xeon).", "HSE06 single point with band energies (24 atoms, 36 k-points, bands at 5 k-points, spin-polarised): 2.3 min on 16 vCPUs (Intel Xeon).", "Together these used 328 vCPU-hours.", "These runs were for 5 cuts of its faces together."]}}